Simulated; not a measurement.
{"formula": "SrPtZnGa", "space_group": "R3m", "property": "optical response and colour of a metal", "method": {"name": "r²SCAN", "program": "dft", "known_error": "In our tests on 21 metals, its reflectance near 633 nm missed the measured one by 4 percentage points in the median, but by 19 to 28 in copper, TiN and AuAl₂, and in an earlier test by 38 in VN."}, "notes": ["The spectrum is that of independent particles, without local fields or spin–orbit coupling. The free electrons' damping isn't calculated, but taken as 0.1 eV. The transitions between bands are smeared by 0.1 eV, and their lifetimes, which would smooth peaks and dips, are left out.", "A reflectance is a flat surface's at normal incidence, and the colour is that of its mirror reflection in daylight. They and ε are means over polarisations. The film is free-standing and has that mean ε, and the sunlight is AM1.5G. The sphere is far smaller than the wavelength, and a value for a range is a mean over photon energy.", "The lowest plasmon is taken as the first energy at which ε₁ rises through zero with an ε₂ under 2, or under 5 if that zero is sharp. The strongest peak of energy loss can lie far higher."], "structure": {"cell": {"a": 4.377, "c": 16.4}, "sites": [["Sr", "3a", 0, 0, 0], ["Pt", "3a", 0, 0, 0.1905], ["Zn", "3a", 0, 0, 0.8079], ["Ga", "3a", 0, 0, 0.527]], "relaxed_in": "r²SCAN", "starting_structure": "a calculated one from the Alexandria database"}, "values": {"unscreened_plasma_energy_of_free_electrons_eV": 5.15, "least_unscreened_plasma_energy_over_polarisations_eV": 2.64, "polarisation_of_plasmon_and_onset": "across c", "lowest_plasmon_eV": 3.18, "interband_onset_eV": null, "width_of_clear_window_above_plasmon_eV": 0.0, "reflectance_percent": {"450 nm": 46, "550 nm": 66, "633 nm": 69, "650 nm": 69}, "permittivity_at_633_nm": {"ε1": -11, "ε2": 8.5}, "interband_ε2": {"0.5 eV": 42, "0.75 eV": 47, "1 eV": 35, "1.25 eV": 20, "1.5 eV": 16, "2 eV": 7.5, "3 eV": 3.2, "5 eV": 4.7}, "plasmonic_quality_−ε1/ε2_at_633_nm": 1.3, "colour_CIELAB": {"L*": 84, "a*": -3, "b*": 18, "C*": 19}, "sunlight_absorbed_by_an_opaque_piece_percent": 36, "daylight_through_a_10_nm_film_percent": 52, "width_of_hyperbolic_range_eV": 0.0, "absorption_of_a_small_sphere_in_water_um2_per_um3": {"400 to 700 nm": 38, "700 to 1350 nm": 5.3}, "mean_interband_ε2_from_800_to_2500_nm": 32}, "ground_state": {"method": "r²SCAN", "program": "dft", "energy_above_hull_meV_per_atom": 37, "magnetic_order": "none"}, "notes_on_the_results": {"notes": ["The free electrons' plasma energy is 5.15 eV (6.0 across c and 2.6 along c). The plasmon is given for light polarised across c, where the crystal conducts best. With the transitions between bands, the lowest plasmon lies at 3.18 eV, where that polarisation's ε₁ rises through zero and ε₂, with the free electrons' part, is 3.3. With such a loss a zero counts only if its width is under a fifth of its energy, and this one's width is 0.63 eV. By axis, the lowest plasmons are: 3.18 eV across c and none under 8 eV (a zero at 1.19 eV is too damped) along c.", "Up to 8 eV, the mean ε₂ of the transitions between bands has local peaks of 46 at 0.7 eV and 7.2 at 4.4 eV. For light polarised across c, the ε₂ of the transitions between bands is already over 1 at 0.3 eV, the lowest energy that is looked at, so no onset is given. It is over 1 at the plasmon, so no clear window, in which it would stay under 1, opens there.", "At 633 nm, by axis, ε is −16 + 8.0i across c and −1.3 + 9.5i along c. Depending on the polarisation, it reflects 81% across c and 44% along c, a contrast of 36 points by the unrounded values.", "Between 0.5 and 5 eV, a small sphere of it in water absorbs with its most prominent peak at 2.80 eV, where its cross-section for each volume is 69 μm² per μm³ and ε is −3.3 + 3.4i for the polarisation that absorbs most. By 5 eV that cross-section has risen further, to 93. The sphere's plasmon needs ε₁ near −3.5 and a small ε₂.", "From 4.21 eV to 6.76 eV, ε₁ is negative for one polarisation and positive for another, and that is the widest of several such stretches. But to count as hyperbolic it has to be larger in size than ε₂ in both, and no such range is 0.05 eV wide. Within that stretch it comes nearest at 4.64 eV, where ε is −3.0 + 6.3i across c and 3.0 + 6.1i along c."]}, "run_times": {"this_property": ["r²SCAN single point with independent-particle optics (4 atoms, 700 k-points, 175-point k-mesh for the optics, 64 bands, k·p interpolation between the k-points): 46 s on 4 vCPUs (AMD EPYC)."]}}